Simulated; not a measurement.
{"formula": "Li2O", "space_group": "Fm-3m", "property": "the band gap in LAK, TASK, mTASK or HLE17, semilocal stand-ins for a hybrid", "method": {"name": "a meta-GGA made for gaps, starting from the crystal as relaxed in r²SCAN", "program": "VASP 6.6.1", "settings": {"functional": "LAK"}, "run_in": "LAK", "in_general": "Each meta-GGA is self-consistent on the ground state's structure and magnetic order, without spin–orbit coupling. In our tests against measured gaps, mean errors for s–p semiconductors and wide-gap insulators were: TASK +0.1 and −0.5 eV, mTASK +0.4 and +0.5, LAK −0.2 and −2.4, HLE17 −0.3 and −1.7, and r²SCAN −0.6 and −2.5. All were low for oxides with empty d shells, and TASK averaged −0.7 in oxides and fluorides. VASP gives the levels, and our own scripts find the band edges. Any check in GPAW calls Libxc through a wrapper of our own for LAK and HLE17, and makes some of its PAW files afresh."}, "structure": {"cell": {"a": 4.573}, "sites": [["Li", "8c", 0.25, 0.25, 0.25], ["O", "4a", 0, 0, 0]], "relaxed_in": "r²SCAN", "starting_structure": "a measured one from the Crystallography Open Database"}, "values": {"band_gap_in_LAK_in_eV": 6.04, "excess_of_the_least_direct_gap_over_the_band_gap_in_LAK_in_eV": 0.46}, "notes_on_the_results": {"notes": ["Band gap in LAK, by VASP, on the structure that r²SCAN gave: 6.04 eV, indirect, from Γ to X. The least direct gap is 6.50 eV, at Γ.", "Band gap in r²SCAN itself, by our DFT code in the ground state: 5.77 eV, indirect, from Γ to X."]}, "run_times": {"this_calculation": ["VASP, LAK ground state and band-edge search (3 atoms, 7×7×7 k-mesh): 24 s on 16 vCPUs (AMD EPYC)."]}}